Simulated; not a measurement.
{"formula": "CuTe", "space_group": "Pmmn", "property": "sound speeds, the Debye temperature, and rough estimates of the thermal conductivity", "method": {"name": "Christoffel's equation for sound, starting from the crystal as relaxed in PBEsol", "program": "dft", "run_in": "PBEsol", "by_quantity": ["Debye temperature, longitudinal speed of sound, transverse speed of sound: PBEsol, from the elastic constants"], "in_general": "The elastic constants, from strained cells in the ground state's own method, give the speeds and the Debye temperature. Cahill's model gives the conductivity of a glass, and Slack's formula a rough one for the crystal, with no scattering calculated and the anharmonicity guessed from Poisson's ratio. In our test on 51 measured crystals, with r²SCAN's elastic constants, Slack's was typically off by a factor of 2.6, either way. The ground state's own program gives the stresses. Our own scripts fit the elastic constants to them, and apply the published formulas.", "caveats": ["PBEsol has no long-range dispersion forces, so any speed that rests on contacts between neutral layers, chains or molecules is unsure."]}, "notes": ["PBEsol has no long-range dispersion forces, so any speed that rests on contacts between neutral layers, chains or molecules is unsure."], "structure": {"origin_choice": 2, "cell": {"a": 3.183, "b": 3.949, "c": 7.005}, "sites": [["Cu", "2a", 0.25, 0.25, 0.037], ["Te", "2b", 0.25, 0.75, 0.2739]], "relaxed_in": "PBEsol", "starting_structure": "a measured one from the Crystallography Open Database"}, "values": {"longitudinal_sound_speed_of_a_polycrystal_in_km/s": 2.61, "shear_sound_speed_of_a_polycrystal_in_km/s": 1.51, "Debye_mean_of_the_sound_speeds_in_km/s": 1.61, "highest_sound_speed_in_any_direction_in_km/s": 3.62, "lowest_sound_speed_in_any_direction_in_km/s": 1.16, "acoustic_impedance_of_a_polycrystal_in_MRayl": 18.8, "Debye_temperature_from_the_elastic_constants_in_K": 172, "least_lattice_thermal_conductivity_at_300_K_by_Cahill's_model_in_W/(m_K)": 0.39, "lattice_thermal_conductivity_at_300_K_by_Slack's_formula_in_W/(m_K)": null}, "notes_on_the_results": {"notes": ["Sound, from the elastic constants by the DFT code's PBEsol: in a polycrystal 2.61 km/s lengthwise and 1.51 in shear, from a bulk modulus of 27.2 GPa, a shear modulus of 16.5 GPa and a density of 7.21 g/cm³. Its acoustic impedance is 18.8 MRayl.", "The three waves' speeds in km/s are 2.87, 1.84 and 1.16 along a; 3.62, 1.84 and 1.49 along b; 1.86, 1.49 and 1.16 along c. Over all directions they range from 1.16 to 3.62.", "Debye temperature: 172 K, from a mean speed of 1.61 km/s, which is over the single crystal's directions and weights the slowest waves most.", "Cahill's model gives 0.39 W/(m K) at 300 K for the conductivity that its lattice would have as a glass, which is roughly the least that it could have.", "In PBEsol it is a metal, whose electrons carry and scatter heat, so Slack's estimate is left out."]}, "run_times": {"this_calculation": ["PBEsol relaxation in a fixed cell for the elastic constants, 6 runs (4 atoms, 4,807 k-points): from 36 s (4 steps) to 2.5 min (5 steps) on 16 vCPUs, summing to 6.8 min."]}}